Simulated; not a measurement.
{"step": "SiIOCH(CH3)2* → CH3CH(CH3)O* + SiI*", "face": "C54-TiSi₂(131)", "about": "Part of a network of reactions for the thermal atomic layer deposition of TiSi2 on itself. The slab was cut from the crystal at rev-vdW-DF2's lattice (a = 4.805, b = 8.267, c = 8.541 Å), and is 7.5 Å thick, with its lowest 50% of atoms held and Si and Ti outermost. In rev-vdW-DF2 its surface energy is 10% above that of the lowest face that was tried, (111), at chemical potentials midway between those of the film's equilibria with its two neighbouring solids. In rev-vdW-DF2's tests of this slab with Cl, CO and an adatom, a finer k-mesh than the energies' moved an energy of adsorption by up to 0.01 eV (0.8%), a wider cell (where the site was the same) by 0.008 eV (0.5%), and more held layers by 0.01 eV (0.7%), where the percentages are of those energies' mean size. By rev-vdW-DF2's static energies this ending would take up more Si even at the film's Si-poor limit, so a lone fragment here binds to a face that would probably be partly covered. The film is taken to be this form of the crystal, though it may grow in another, or be amorphous.", "method": "Plane-wave PAW DFT in our DFT code. rev-vdW-DF2 made the structures and vibrations, from starts that learned potentials proposed, and r²SCAN+rVV10, optB88-vdW and RPBE are single points on those structures. optB88-vdW is close kin to rev-vdW-DF2, so their agreement shows little, and RPBE has no dispersion, so it binds large fragments too weakly. A star marks what is adsorbed. Each fragment is alone in its cell on a clean face, where a film that grows is crowded and rough. Energies are electronic, with no zero-point energy unless they say so. The slab is Ti24Si48, with its lowest 36 atoms held, in a cell of 1.11 nm² by 25 Å, with a dipole correction. Its k-mesh is 2×2 shifted for structures and 3×3 shifted for energies, which are extrapolated from a Gaussian smearing of 0.2 eV. Each energy had a search for lower electronic states. rev-vdW-DF2's also tested for a magnet, and the other methods have spin only where it found one. Wavenumbers are with the slab held still, so by the reduced mass the stretch of a bond to one of its atoms is too low, by up to about half where that atom is much the lighter. Reactants and products are each at their lowest found, and apart, from runs that aren't among those timed here. Atoms count as bonded within 1.22 times the sum of their covalent radii plus 0.1 Å, and hollows of different stacking aren't told apart.", "search": "The learned potential PET-MAD began 18 scans and 40 guesses with the bonds half made, and refined the lowest, which it also tried at 24 other places. Another learned potential climbed from 32 copies of the lowest tops. DFT tried 2 of the lowest paths, and a lower one may exist. Moves between sites and conformers are taken to be faster than the step. One calculator jumped between all these structures, which is the likely cause of any warning on its trajectory's energy.", "known_errors": ["Against 15 barriers of small molecules on Ru, Rh, Ir and NiAl, derived from measurements (three are those of functionals that match molecular beams, one of them RPBE), the mean absolute error was 0.41 eV (46% of the mean size) in rev-vdW-DF2, 0.50 (55%) in r²SCAN+rVV10, 0.35 (39%) in optB88-vdW and 0.16 (18%) in RPBE. On average rev-vdW-DF2 put the 7 from the gas 0.56 eV (77%) too low, the 5 splittings on the surface 0.29 eV (31%) too low and the 3 recombinations 0.28 eV (22%) too high. In rev-vdW-DF2, 29 differences between them of over 0.2 eV (0.87 on average) were 58% off, and 86% had the right sign. So rev-vdW-DF2 missed our pass mark (0.2 eV and 25%, with differences under 50% off and 85% right in sign). RPBE met it. Trends between faces are barely tested. No measured case had a halogen, a precursor or a large ligand, or was on Mo or a silicide.", "A random 162 steps were searched again on PET-MAD alone, about three times as hard and from another seed. In rev-vdW-DF2 its top was over 0.1 eV lower (about 14% of a typical barrier) in 24, and that much higher in 11. Only 10 of the lower ones were converged saddles that lead to the products, and those were at most 0.5 eV lower.", "As a test of the program alone, VASP made r²SCAN+rVV10 single points on the same structures for 1099 steps of smaller fragments without spin. Its barriers differed from our DFT code's by a mean 0.004 eV (0.6% of their mean size), and by at most 0.03."], "outcome": "The top is a saddle that was converged on DFT's forces, with a negative curvature along its mode. DFT relaxations from its two sides gave the structures before and after it. Those could stop at 0.05 eV/Å, so either may be a shelf and no true minimum.", "top_above_the_reactants_eV": {"rev-vdW-DF2": 0.39, "r²SCAN+rVV10": 0.48, "optB88-vdW": 0.39, "RPBE": 0.34, "range": "0.14 eV, 35% of their mean size (0.09 eV without RPBE)"}, "reaction_energy_eV": {"rev-vdW-DF2": -0.31, "r²SCAN+rVV10": -0.18, "optB88-vdW": -0.32, "RPBE": -0.49, "range": "0.31 eV, 95% of their mean size (0.14 eV without RPBE)", "signs": "agree"}, "rates": {"about": "By transition-state theory, at kT/h over the highest in free energy of the top and the two sides, with no tunnelling, diffusion or count of equivalent paths. Where two fragments meet, a constant is per site, and is to be multiplied by both coverages. The adsorbate's atoms vibrate harmonically on a rigid slab, with imaginary modes and those under 50 cm⁻¹ raised to that, which understates the entropy of what is loosely bound.", "°C": [200, 300, 400], "forward": {"rev-vdW-DF2_zero_point_change_to_the_top_eV": -0.03, "rev-vdW-DF2_prefactor_over_the_top_at_300_°C_per_s": "6.6e+12", "log10_rate_constant_per_s": {"rev-vdW-DF2": [8.9, 9.6, 10.1], "r²SCAN+rVV10": [7.9, 8.8, 9.4], "optB88-vdW": [8.9, 9.6, 10.1], "RPBE": [9.5, 10.1, 10.5], "range": [1.6, 1.3, 1.1], "range_without_RPBE": [1.0, 0.8, 0.7]}}, "backward": {"rev-vdW-DF2_zero_point_change_to_the_top_eV": -0.01, "rev-vdW-DF2_prefactor_over_the_top_at_300_°C_per_s": "2.4e+12", "log10_rate_constant_per_s": {"rev-vdW-DF2": [5.0, 6.3, 7.2], "r²SCAN+rVV10": [5.4, 6.6, 7.5], "optB88-vdW": [4.9, 6.2, 7.1], "RPBE": [3.7, 5.2, 6.3], "range": [1.7, 1.4, 1.2], "range_without_RPBE": [0.5, 0.4, 0.4]}}}, "in_rev-vdW-DF2": {"apart": {"SiIOCH(CH3)2*": "O to 1 Ti; Si to 3 Si and 2 Ti; I to 1 Ti", "CH3CH(CH3)O*": "O to 1 Ti", "SiI*": "Si to 3 Si and 2 Ti; I to 1 Ti"}, "along_the_path": {"before": {"eV_against_the_top_on_the_structures_mesh": -0.37, "parting_O11–Si12_Å": 1.76, "bonded": "O to 1 Ti; Si to 3 Si and 2 Ti; I to 1 Ti"}, "top": {"eV_against_the_top_on_the_structures_mesh": 0.0, "parting_O11–Si12_Å": 2.35, "bonded": "O to 1 Ti; Si to 3 Si and 2 Ti; I to 1 Ti"}, "after": {"eV_against_the_top_on_the_structures_mesh": -0.2, "parting_O11–Si12_Å": 3.12, "bonded": "O to 1 Ti; Si to 3 Si and 2 Ti; I to 1 Ti"}}, "at_the_top": {"bonds_to_the_slab_Å": {"O11–Ti(s)": [1.88], "Si12–Si(s)": [2.32, 2.36, 2.47], "Si12–Ti(s)": [2.73, 2.75], "I13–Ti(s)": [3.0]}, "own_bonds_Å": {"C1–C5": 1.52, "C5–C7": 1.52, "C5–O11": 1.43, "Si12–I13": 2.6}, "bader_charge_e": -0.83, "bader_charges_e": {"C1": 0.02, "C5": 0.5, "C7": 0.03, "O11": -1.14, "Si12": 0.18, "I13": -0.42}, "work_function_eV": {"clean": 4.38, "with_it": 4.08}, "d_band_centre_of_the_bonded_atoms_when_clean_eV": 0.95, "largest_move_of_a_slab_atom_Å": 0.22, "wavenumbers_cm-1": "184i 22 36 47 56 73 96 127 189 229 257 285 307 360 403 421 492 832 903 914 938 1093 1115 1149 1307 1318 1345 1362 1424 1426 1436 1449 2893 2933 2937 3002 3009 3015 3019", "structure_Å": "C1 0.00 0.00 3.58; H2 -0.59 -0.88 3.28; H3 0.94 -0.01 3.01; H4 0.23 -0.08 4.65; C5 -0.76 1.29 3.30; H6 -1.70 1.29 3.89; C7 0.04 2.54 3.62; H8 0.30 2.56 4.69; H9 -0.54 3.44 3.38; H10 0.97 2.55 3.04; O11 -1.15 1.34 1.92; Si12 -3.21 0.75 0.95; I13 -3.96 -0.81 2.89; Ti(s) -0.71 1.55 0.10; Si(s) -2.10 -0.48 -0.74; Si(s) -5.12 0.78 -0.62; Si(s) -3.38 2.86 -0.01; Ti(s) -4.32 -1.55 0.00"}}, "run_times": ["a search for a fragment's poses with the learned potential PET-MAD (85 atoms): 695 s on 16 vCPUs (AMD EPYC).", "a search for a step's saddles with the learned potential PET-MAD (85 atoms): 1,141 s on 16 vCPUs (Intel Xeon).", "rev-vdW-DF2 search for a saddle and its ends in our DFT code, with the learned potential PET-MAD choosing the steps (85 atoms): 433 s on 16 vCPUs (AMD EPYC).", "rev-vdW-DF2 relaxation of a slab in our DFT code (72 atoms): 31 s on 16 vCPUs (AMD EPYC).", "rev-vdW-DF2 single point on a slab in our DFT code, with a search for lower electronic states, 3 runs (72 to 85 atoms): 14 to 344 s each on 16 vCPUs (AMD EPYC, Intel Xeon).", "r²SCAN+rVV10 single point on a slab in our DFT code, with a search for lower electronic states, 2 runs (72 to 85 atoms): 104 to 155 s each on 16 vCPUs (AMD EPYC, Intel Xeon).", "optB88-vdW single point on a slab in our DFT code, with a search for lower electronic states, 2 runs (72 to 85 atoms): 31 to 46 s each on 16 vCPUs (AMD EPYC).", "RPBE single point on a slab in our DFT code, with a search for lower electronic states, 2 runs (72 to 85 atoms): 33 to 40 s each on 16 vCPUs (AMD EPYC, Intel Xeon).", "searches for saddles and their ends with a learned potential, and not DFT (85 atoms): 26 s on one shared H100.", "rev-vdW-DF2 force constants of an adsorbate by finite differences in our DFT code, 3 runs (85 atoms): 332 to 793 s each on 16 vCPUs (AMD EPYC, Intel Xeon)."]}